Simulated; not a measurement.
{"formula": "InAlAs2", "space_group": "I-42d", "property": "shifts of the vibrations at Γ with pressure", "method": {"name": "harmonic modes at Γ, from force constants by displacements in r²SCAN+rVV10, in cells with 2% less and more volume, with the shape and atoms relaxed", "program": "The DFT code, with our own scripts for the modes and their slopes", "known_error": "In our tests on 14 insulators without moments, half of 62 measured slopes, all under 10 cm⁻¹ per GPa, were met within 0.4, and nine in ten within 1.1."}, "notes": ["A Grüneisen parameter is −d ln ν/d ln V, and a slope is that times the frequency over the bulk modulus, both at zero pressure and 0 K.", "In our tests, two codes' Grüneisen parameters differed by up to 0.15 for lines above 170 cm⁻¹, and mostly by up to 0.4 for those from 90 to 150, and none under 90 was compared. For a line near 90 cm⁻¹ that pressure softens fast, they were −5.9 and −4.4.", "Polar modes are taken at their transverse frequencies.", "The remaining notes are on the crystal's structure and ground state.", "The gap in r²SCAN+rVV10 is typically 20 to 30% too narrow, by our tests."], "structure": {"cell": {"a": 5.871, "c": 11.689}, "sites": [["In", "4a", 0, 0, 0], ["Al", "4b", 0, 0, 0.5], ["As", "8d", 0.2761, 0.25, 0.125]], "relaxed_in": "r²SCAN+rVV10", "starting_structure": "a calculated one from the Alexandria database"}, "values": {"highest_mode_slope_cm-1_per_GPa": 7.2, "highest_mode_gruneisen_parameter": 1.38, "least_gruneisen_parameter_of_modes_from_50_cm-1": -1.5, "modes": [{"frequency_cm-1": 66, "symmetry": "E", "allowed_in": "Raman and infrared", "gruneisen_parameter": -1.5, "slope_cm-1_per_GPa": -1.5, "kinetic_energy_and_motion": "In 60%, As 36%"}, {"frequency_cm-1": 86, "symmetry": "B1", "allowed_in": "Raman", "gruneisen_parameter": -0.3, "slope_cm-1_per_GPa": -0.4, "kinetic_energy_and_motion": "In 64%, As 30%"}, {"frequency_cm-1": 93, "symmetry": "B2", "allowed_in": "Raman and infrared", "gruneisen_parameter": -0.4, "slope_cm-1_per_GPa": -0.6, "kinetic_energy_and_motion": "As 48%, In 33%, Al 19%"}, {"frequency_cm-1": 117, "symmetry": "E", "allowed_in": "Raman and infrared", "gruneisen_parameter": -0.4, "slope_cm-1_per_GPa": -0.6, "kinetic_energy_and_motion": "As 63%, Al 20%, In 17%"}, {"frequency_cm-1": 188, "symmetry": "A2", "allowed_in": "neither Raman nor infrared", "gruneisen_parameter": 1.23, "slope_cm-1_per_GPa": 3.4, "kinetic_energy_and_motion": "As 100%"}, {"frequency_cm-1": 190, "symmetry": "A1", "allowed_in": "Raman", "gruneisen_parameter": 1.29, "slope_cm-1_per_GPa": 3.6, "kinetic_energy_and_motion": "As 100%"}, {"frequency_cm-1": 195, "symmetry": "E", "allowed_in": "Raman and infrared", "gruneisen_parameter": 1.19, "slope_cm-1_per_GPa": 3.4, "kinetic_energy_and_motion": "In 50%, As 43%"}, {"frequency_cm-1": 214, "symmetry": "A2", "allowed_in": "neither Raman nor infrared", "gruneisen_parameter": 1.25, "slope_cm-1_per_GPa": 3.9, "kinetic_energy_and_motion": "As 100%"}, {"frequency_cm-1": 215, "symmetry": "E", "allowed_in": "Raman and infrared", "gruneisen_parameter": 1.48, "slope_cm-1_per_GPa": 4.6, "kinetic_energy_and_motion": "As 66%, In 34%"}, {"frequency_cm-1": 217, "symmetry": "B1", "allowed_in": "Raman", "gruneisen_parameter": 1.12, "slope_cm-1_per_GPa": 3.5, "kinetic_energy_and_motion": "As 60%, In 36%"}, {"frequency_cm-1": 220, "symmetry": "B2", "allowed_in": "Raman and infrared", "gruneisen_parameter": 1.22, "slope_cm-1_per_GPa": 3.9, "kinetic_energy_and_motion": "As 72%, In 27%"}, {"frequency_cm-1": 329, "symmetry": "E", "allowed_in": "Raman and infrared", "gruneisen_parameter": 1.54, "slope_cm-1_per_GPa": 7.4, "kinetic_energy_and_motion": "Al 82%, As 18%; stretches Al–As"}, {"frequency_cm-1": 348, "symmetry": "E", "allowed_in": "Raman and infrared", "gruneisen_parameter": 1.37, "slope_cm-1_per_GPa": 6.9, "kinetic_energy_and_motion": "Al 77%, As 23%; stretches Al–As"}, {"frequency_cm-1": 356, "symmetry": "B2", "allowed_in": "Raman and infrared", "gruneisen_parameter": 1.51, "slope_cm-1_per_GPa": 7.8, "kinetic_energy_and_motion": "Al 71%, As 28%; stretches Al–As"}, {"frequency_cm-1": 360, "symmetry": "B1", "allowed_in": "Raman", "gruneisen_parameter": 1.38, "slope_cm-1_per_GPa": 7.2, "kinetic_energy_and_motion": "Al 89%; stretches Al–As"}], "bulk_modulus_GPa": 69, "percent_change_of_axes_for_1_percent_of_volume": {"a": 0.34, "c": 0.33}}, "ground_state": {"method": "r²SCAN+rVV10", "program": "dft", "energy_above_hull_meV_per_atom": 0, "magnetic_order": "none"}, "notes_on_the_results": {"notes": ["A separate calculation of its harmonic spectrum, by frozen waves, found no imaginary mode at its own wavevectors.", "The remaining notes are on the crystal's structure and ground state.", "An estimate puts this formula's other structure higher. It rests on a stored DFT result in the DFT code's r²SCAN, shifted by a fit to the scale of the DFT code's r²SCAN+rVV10. Only the shift depends on a structure that a learned potential relaxed."]}, "run_times": {"this_property": ["r²SCAN+rVV10 relaxation in a fixed cell, 5 runs (8 atoms, 200 k-points): from 5 s (1 step) to 11 s (3 steps) on 16 vCPUs (AMD EPYC), summing to 35 s.", "r²SCAN+rVV10 finite-difference Γ-point phonons with their ground state, 3 runs (8 atoms, 147 k-points): 48 to 64 s each on 16 vCPUs (AMD EPYC), summing to 2.7 min.", "Together these used 53 vCPU-minutes."]}}